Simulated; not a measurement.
{"formula": "Ba3Co2RuO9", "space_group": "Cm", "property": "Mössbauer parameters", "of": {"nucleus": "99Ru"}, "method": {"name": "r²SCAN", "program": "dft", "known_error": "In our tests its isomer shifts missed 11 measured ones by 0.06 mm/s on average, of a range of 1.9."}, "notes": ["The parameters are for atoms at rest. Velocities are for the γ ray of 89.4 keV. They are calculated without the U, on the structure and in the magnetic order that r²SCAN+U gave. The coupling is eQVzz, for the excited level's tabulated quadrupole moment Q of +231 mb (Stone, IAEA, INDC(NDS)-0833, 2021).", "The hyperfine field rests on the calculated magnetic order, leaves out its orbital and dipolar parts, which can be as large, and isn't given as a value. In our tests on two oxides, with parallel spins, it was 0.9 and 2.9 times the measured one.", "The isomer shift is against Ru metal, from the density at the nucleus by a straight line that is fitted to the measured shifts of 11 sites. Four of those are complex ions, which we calculated in salts of our own choice. We haven't compared this nucleus's calculated couplings with measured ones.", "The gradients are those of the magnetic state, whose order, uneven filling of the orbitals or slight distortion can give a site a gradient or an asymmetry that the structure's symmetry forbids.", "The gradient at Ru depends on how its open d shell is filled, which spin–orbit coupling, left out here, can change. In our tests on four salts of Fe with nearly degenerate d orbitals, the splittings were mostly 1.6 to 3 times too large.", "The remaining notes are on the crystal's structure and ground state.", "r²SCAN+U can choose the wrong magnetic order, or give one to a crystal that really has none.", "With a U, an order of the d orbitals can distort a crystal far more than it really does."], "caution": "The crystal's structure or ground state is in some doubt; see the notes after the results.", "values": {"sites": {"Ru": {"isomer_shift_mm_per_s": -0.01, "quadrupole_coupling_mm_per_s": -0.12, "Vzz_1e21_V_per_m2": -1.49, "asymmetry": 0.64, "Vzz_axis": "at 68° to its shortest bond (to O)", "contact_hyperfine_field_T": null}}}, "structure": {"cell": {"a": 9.864, "b": 5.681, "c": 7.787, "beta": 114.71}, "sites": [["Ba", "2a", 0, 0, 0], ["Ba", "2a", 0.2104, 0, 0.6295], ["Ba", "2a", 0.4349, 0, 0.2996], ["Co", "2a", 0.7212, 0, 0.1603], ["Co", "2a", 0.8366, 0, 0.5038], ["Ru", "2a", 0.5985, 0, 0.7969], ["O", "2a", 0.5134, 0, 0.9864], ["O", "2a", 0.7202, 0, 0.6573], ["O", "2a", 0.9253, 0, 0.3304], ["O", "4b", 0.2055, 0.2819, 0.3276], ["O", "4b", 0.2375, 0.279, 0.9891], ["O", "4b", 0.4702, 0.2518, 0.6581]], "relaxed_in": "r²SCAN+U (U = 2.3 eV on Co)", "starting_structure": "a guess, made by putting other elements into another crystal's structure, and relaxing or resizing it with learned potentials"}, "ground_state": {"method": "r²SCAN+U", "program": "dft", "energy_above_hull_meV_per_atom": 10, "magnetic_order": "antiferromagnetic"}, "notes_on_the_results": {"notes": ["At Ru the calculation gives a contact hyperfine field of size 43.9 T.", "By Löwdin's projections, Ru's d orbitals hold 6.06 electrons, and dxy + dx²−y² − (dxz + dyz)/2 − dz² is −0.01, with z along the axis of Vzz. These counts move charge from anions to cations, so they compare only between sites with like neighbours, and to about 0.03 electron. A positive imbalance makes Vzz more positive, but uneven p orbitals, which aren't counted, often outweigh it.", "The remaining notes are on the crystal's structure and ground state.", "The crystal's structure is within 0.1 Å of space group R3m.", "The crystal's relaxation began in space group R3m with 15 atoms in the primitive cell, and didn't keep that symmetry.", "Against the structure on which the magnetic orders were first compared, the lowest one's relaxation shifts atoms by up to 0.06 Å.", "The electrons with a U may settle in several states, and this is the lowest that a search found in this cell.", "The crystal has moments on Ru, which has no U, and in our tests on such compounds the gap in r²SCAN+U was typically a third of HSE06's.", "The ground state leaves out spin–orbit coupling, which is strong on Ru, and can change or remove the moments, and with them the order and any gap."]}, "run_times": {"this_property": ["r²SCAN single point, 3 runs (30 atoms, spin-polarised): from 78 s (24 k-points) to 7.4 min (120 k-points) on 16 vCPUs (AMD EPYC), summing to 16 min.", "r²SCAN single point with electric field gradients (30 atoms, 120 k-points, spin-polarised): 5.8 min on 16 vCPUs (AMD EPYC).", "Together these used 5.7 vCPU-hours."]}}